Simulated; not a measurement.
{"formula": "HgMnSbI6", "space_group": "P312", "property": "relaxed structure and formation energy", "method": {"name": "r²SCAN+U+rVV10 (U = 1.7 eV on Mn)", "program": "our DFT code", "known_error": "On oxides and halides with a U in our tests, it missed measured formation enthalpies by 0.03 eV per atom and volumes by 2% on average. Its competing phases and elements may have used any of our builds. Put on one zero, their energies agreed within 0.13 meV per atom in nine of ten, but about one magnetic run in fifty ended in another state."}, "notes": ["A learned potential took the relaxation's first steps, and DFT finished it. No distortion of lower symmetry was looked for, except any that an order of spins or orbitals brings, so the crystal may be unstable against one.", "The values with spin–orbit coupling rest on a further run, with no atom moved and the spins started along c. All the others leave it out. In our tests on six compounds, our DFT code and VASP differed by 0.01 eV per atom on average in the coupling's effect on the formation energy.", "The hull is built from a list of measured and predicted phases of these elements, in the same method. Most of those were relaxed by a learned potential and then loosely by DFT, which in a few left the potential's cell as it was.", "The energies of the metals with a U, and of O₂, F₂ and Cl₂, each have a shift that is fitted to measured formation enthalpies.", "The states at the Fermi level are averaged over about 0.1 eV.", "Our list of phases has no other structure of this formula, so none was compared.", "r²SCAN+U+rVV10 can choose the wrong magnetic order, or give one to a crystal that really has none."], "caution": "Some of these results are doubtful; see the notes after them.", "structure": {"cell": {"a": 7.456, "c": 7.137}, "sites": [["Hg", "1a", 0, 0, 0], ["Mn", "1d", "1/3", "2/3", 0.5], ["Sb", "1f", "2/3", "1/3", 0.5], ["I", "6l", 0.0111, 0.3571, 0.74]], "relaxed_in": "r²SCAN+U+rVV10 (U = 1.7 eV on Mn)", "before_relaxation": {"source": "a calculated one from the Alexandria database", "space_group": "P312", "cell": {"a": 7.556, "c": 7.454}, "sites": [["Hg", "1a", 0, 0, 0], ["Mn", "1d", "1/3", "2/3", 0.5], ["Sb", "1f", "2/3", "1/3", 0.5], ["I", "6l", 0.0179, 0.3662, 0.7262]]}}, "values": {"formation_energy_eV_per_atom": -0.409, "energy_above_hull_meV_per_atom": 102, "band_gap_eV": 0.0, "states_at_fermi_level_per_eV_per_atom": 0.27, "unenhanced_sommerfeld_coefficient_mJ_per_K2_per_mol_of_atoms": 0.63, "density_g_per_cm3": 5.5, "volume_Å3_per_atom": 38.17, "magnetic_order": "ferromagnetic", "kind_of_order_is_decided_in_this_method": true, "net_moment_μB_per_formula_unit": 4.27, "formation_energy_with_spin_orbit_eV_per_atom": -0.391, "band_gap_with_spin_orbit_eV": 0.0, "states_at_fermi_level_with_spin_orbit_per_eV_per_atom": 0.28, "dimensions_of_bonding": 3, "is_polar": false, "nearest_neighbours_Å": {"Mn–I": 2.91, "Sb–I": 3.02, "Hg–I": 3.21}, "neighbours": {"Hg": "6 I at 3.21 Å [HgI₆ octahedron]", "Mn": "6 I at 2.91 Å [MnI₆ octahedron]", "Sb": "6 I at 3.02 Å [SbI₆ octahedron, angles 85 to 93°]", "I": "1 Mn at 2.91 Å, 1 Sb at 3.02 Å and 1 Hg at 3.21 Å"}, "lowest_mixture_of_other_formulas": [{"formula": "SbI3", "space_group": "R-3", "share_of_atoms": 0.444, "formation_energy_eV_per_atom": -0.367, "structure_is_from": "the Materials Project"}, {"formula": "MnI2", "space_group": "P-3m1", "share_of_atoms": 0.333, "formation_energy_eV_per_atom": -0.848, "structure_is_from": "the Materials Project"}, {"formula": "HgI", "space_group": "I4/mmm", "share_of_atoms": 0.222, "formation_energy_eV_per_atom": -0.295, "structure_is_from": "the Materials Project"}], "energy_above_that_mixture_meV_per_atom": 102}, "notes_on_the_results": {"notes": ["Through its 6 I, Hg shares corners with 6 Mn and 6 Sb. Through its 6 I, Mn shares edges with 3 Sb, and corners with 6 Hg. Through its 6 I, Sb shares edges with 3 Mn, and corners with 6 Hg.", "The formation energy is relative to solid Hg, Mn's fitted energy, rhombohedral Sb and solid I₂.", "Occupations of the d shells' natural orbitals, out of 1 for each spin, with U = 1.7 eV on Mn: Mn, majority 1.00 × 3, 0.99 × 2 and minority 0.11 × 2, 0.03 × 2, 0.02.", "The electrons with a U may settle in several states, and this is the lowest that a search found in this cell.", "Its electrons could fill whole bands, but these overlap the next by at least 0.70 eV.", "The crystal comes out as a metal with its U, which suits insulators: a U favours moments, and an order of charges or orbitals that would open a gap can be missed."]}, "run_times": {"relaxation_and_ground_state": ["The learned potential PET-OMat, first guess at the structure, which DFT may not use (9 atoms): 7 s on 4 vCPUs (AMD EPYC).", "Our DFT code, r²SCAN+U+rVV10 single point, 7 runs (9 atoms, spin-polarised): from 7 s (3×3×3 k-mesh, light settings) to 12 s (96 k-points, light settings) on 4 vCPUs (AMD EPYC), summing to 68 s.", "Our DFT code, r²SCAN+U+rVV10 single point, 7 runs (spin-polarised, light settings): from 8 s (9 atoms, 4×4×4 k-mesh) to 35 s (36 atoms, 50 k-points) on 16 vCPUs, summing to 2.3 min.", "Our DFT code, r²SCAN+U+rVV10 search for the lowest filling of the orbitals, 2 runs (9 atoms, 2×2×2 k-mesh, spin-polarised, light settings): 12 to 14 s each on 4 vCPUs (AMD EPYC).", "Our DFT code, r²SCAN+U+rVV10 relaxation, 5 runs (spin-polarised): from 25 s (9 atoms, 5×5×5 k-mesh, 6 steps) to 1.9 min (18 atoms, 60 k-points, 7 steps) on 16 vCPUs (Intel Xeon), summing to 5.4 min.", "Our DFT code, r²SCAN+U+rVV10 single point with band energies, 5 runs (9 atoms, 324 k-points, spin-polarised): from 21 s (bands at 6 k-points) to 66 s (bands at 106 k-points) on 16 vCPUs, summing to 2.7 min.", "Our DFT code, r²SCAN+U+rVV10 single point with density of states (9 atoms, 4×4×4 k-mesh, 8×8×8 k-mesh for the density of states, spin-polarised): 27 s on 16 vCPUs (Intel Xeon).", "Our DFT code, r²SCAN+U+rVV10+SOC single point with density of states (9 atoms, 4×4×4 k-mesh, 8×8×8 k-mesh for the density of states): 89 s on 16 vCPUs (Intel Xeon).", "Together these used 3.4 vCPU-hours."]}}